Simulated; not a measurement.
{"formula": "LaTeF", "space_group": "P-6m2", "property": "infrared spectrum", "method": {"name": "r²SCAN, from the harmonic vibrations at Γ and the Born charges", "program": "dft", "known_error": "In our tests of r²SCAN on 200 measured infrared and Raman lines of 41 crystals, half of the frequencies were within 1.6% and nine in ten within 7%, soft ones worst, but no intensity was compared with a measurement."}, "notes": ["Only a few kinds of bond are examined in naming a mode's motion, so it may also stretch others.", "The lines are at their harmonic, transverse frequencies. Stability away from Γ wasn't calculated. Intensities are areas, averaged over directions and for a mole of the formula as it's written. A relative one has the largest as 100. Brackets give the direction of the field that is absorbed. Only the main shares of the kinetic energy are given.", "The values leave out spin–orbit coupling.", "The remaining notes are on the crystal's structure and ground state.", "With spin–orbit coupling a gap in r²SCAN is usually too narrow, so it needn't be nearer the real one than the gap without."], "structure": {"cell": {"a": 4.307, "c": 4.554}, "sites": [["La", "1a", 0, 0, 0], ["Te", "1d", "1/3", "2/3", 0.5], ["F", "1e", "2/3", "1/3", 0]], "relaxed_in": "r²SCAN", "starting_structure": "a calculated one from the Alexandria database"}, "values": {"infrared_active_lines": 4, "strongest_line_cm-1": 251, "its_intensity_km_per_mol": 588, "total_intensity_km_per_mol": 1128, "highest_polar_longitudinal_frequency_cm-1": 312, "lines": [{"frequency_cm-1": 112, "symmetry": "E′ (⊥ c)", "relative_intensity": 38, "raman_active": true, "kinetic_energy": "Te 54%, La 46%"}, {"frequency_cm-1": 122, "symmetry": "A2″ (∥ c)", "relative_intensity": 43, "raman_active": false, "kinetic_energy": "La 51%, Te 47%"}, {"frequency_cm-1": 212, "symmetry": "A2″ (∥ c)", "relative_intensity": 11, "raman_active": false, "kinetic_energy": "F 91%"}, {"frequency_cm-1": 251, "symmetry": "E′ (⊥ c)", "relative_intensity": 100, "raman_active": true, "kinetic_energy": "F 93%", "motion": "stretches La–F"}]}, "ground_state": {"method": "r²SCAN", "program": "dft", "energy_above_hull_meV_per_atom": 0, "magnetic_order": "none"}, "notes_on_the_results": {"notes": ["By symmetry, the optical modes are 2A2″, seen in infrared spectra alone; and 2E′, seen in both Raman and infrared spectra.", "The Born charges, as means over directions and each element's atoms, are 4.31 for La, −2.37 for Te and −1.94 for F. A line's dipole needn't follow from the mean Born charges, since their principal values run from −3.10 to −2.01 for Te and from −2.20 to −1.41 for F.", "The remaining notes are on the crystal's structure and ground state.", "At its size, the gap in r²SCAN is typically 20 to 40% too narrow, by our tests, and can be under half the real one."]}, "run_times": {"this_property": ["r²SCAN DFPT Γ-point phonons, permittivity and Born charges with their ground state (3 atoms, 7×7×7 k-mesh, 11×11×11 k-mesh for the density and further k-points of its own for the field's response): 23 s on 4 vCPUs (AMD EPYC)."]}}